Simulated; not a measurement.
{"series": "A molecule breaks one of a surface atom's bonds (the etchant: HF; the proton's relay: H₂O; the surface: amorphous SiO₂ with 4.1 OH per nm²; the site: 1; the atom's end groups at first: F; the kind of bond: one to the solid; the earlier steps' gas: HF)", "what_changes": "the number of earlier steps on that atom", "about": "These values are gathered from the members' own records, and the series may have further members that aren't given here. A pair of members is compared in the methods that have both. The methods disagree on it if two put it in opposite orders, each by more than any stated margin, and it's otherwise too close to tell if one is within that margin. Signs are counted likewise. A percentage is null where the mean size is within the margin. Agreement between methods doesn't show that they're right.", "quantities": [{"quantity": "the barrier from the lowest earlier minimum on the surface to the saddle, in eV", "methods_and_checks": ["Plane-wave PAW DFT on slabs in the DFT code, with no zero-point terms. A learned potential proposed the structures, r²SCAN+rVV10 converged them, and any other method is a single point on those. Where 17 saddles from the same search were set against experiments, mostly for small molecules on silicon and metals, r²SCAN+rVV10's energy from the gas was off by 0.38 eV on average (70% of their mean size), and too low in 16. Against seven measured activation energies of eliminations from silanes, halodisilanes and germanes in the gas, r²SCAN+rVV10 with zero-point terms was off by 0.18 eV on average (8%), and missed our mark on the changes between like reactions (0.28 eV off, or about 100% of their mean size). On those molecules ωB97M-V (7%) and CCSD(T) (5%) met our marks. The highest step of one atom's removal didn't predict the measured activation energies of eight whole etches of Si and SiO₂, and missed our mark. Three of those, all by halogens or their atoms, had a stage for which no path to a stable product was found, and the other five were off by 0.8 eV on average (about 80%). RPBE has no dispersion term, so can put a state that dispersion binds, as it does a large adsorbed molecule, far too high. The methods' agreement is therefore also counted without it. A value “on a cluster” is a hybrid's on the slab, corrected to the named method on a cluster that is cut from it, and so isn't independent of that hybrid's."], "members": [{"member": "0, (*O)₃SiF, bond to *O (a back bond)", "note": "Its own record lists a doubt. It counts from a form of the surface 0.24 eV below the prepared one.", "r²SCAN+rVV10": 0.83, "CCSD(T) on a cluster": 1.03, "HSE06-D3(BJ)": 0.91, "rev-vdW-DF2": 0.8, "RPBE": 0.96, "ωB97M-V": 0.93}, {"member": "1, (*O)₂SiF₂, bond to *O (a back bond)", "note": "Its own record lists a doubt.", "r²SCAN+rVV10": 0.49, "CCSD(T) on a cluster": 0.73, "HSE06-D3(BJ)": 0.63, "rev-vdW-DF2": 0.57, "RPBE": 0.93, "ωB97M-V": 0.63}, {"member": "2, (*O)SiF₃, bond to *O (a back bond)", "note": "Its own record lists a doubt.", "r²SCAN+rVV10": 0.55, "CCSD(T) on a cluster": 0.76, "HSE06-D3(BJ)": 0.7, "rev-vdW-DF2": 0.62, "RPBE": 1.0, "ωB97M-V": 0.63}], "agreement": {"margin": 0.03, "all methods but CCSD(T) on a cluster and RPBE": {"on_each_member's_sign": {"agree": 3, "disagree": 0}, "on_each_pair's_order": {"agree": 2, "disagree": 0, "too_close_to_tell": 1}}, "all methods": {"on_each_member's_sign": {"agree": 3, "disagree": 0}, "on_each_pair's_order": {"agree": 0, "disagree": 1, "too_close_to_tell": 2}}, "HSE06-D3(BJ) against r²SCAN+rVV10": {"on_each_member's_sign": {"agree": 3, "disagree": 0}, "on_each_pair's_order": {"agree": 3, "disagree": 0}, "mean_difference": 0.123, "mean_absolute_difference_as_percent_of_the_mean_size": 19.8, "mean_absolute_difference_in_changes_between_members_as_percent_of_their_mean_size": 20.6}, "rev-vdW-DF2 against r²SCAN+rVV10": {"on_each_member's_sign": {"agree": 3, "disagree": 0}, "on_each_pair's_order": {"agree": 3, "disagree": 0}, "mean_difference": 0.04, "mean_absolute_difference_as_percent_of_the_mean_size": 9.6, "mean_absolute_difference_in_changes_between_members_as_percent_of_their_mean_size": 32.4}, "ωB97M-V against r²SCAN+rVV10": {"on_each_member's_sign": {"agree": 3, "disagree": 0}, "on_each_pair's_order": {"agree": 2, "disagree": 0, "too_close_to_tell": 1}, "mean_difference": 0.107, "mean_absolute_difference_as_percent_of_the_mean_size": 17.1, "mean_absolute_difference_in_changes_between_members_as_percent_of_their_mean_size": 17.6}, "CCSD(T) on a cluster against r²SCAN+rVV10": {"on_each_member's_sign": {"agree": 3, "disagree": 0}, "on_each_pair's_order": {"agree": 2, "disagree": 0, "too_close_to_tell": 1}, "mean_difference": 0.217, "mean_absolute_difference_as_percent_of_the_mean_size": 34.8, "mean_absolute_difference_in_changes_between_members_as_percent_of_their_mean_size": 11.8}, "RPBE against r²SCAN+rVV10": {"on_each_member's_sign": {"agree": 3, "disagree": 0}, "on_each_pair's_order": {"agree": 1, "disagree": 1, "too_close_to_tell": 1}, "mean_difference": 0.34, "mean_absolute_difference_as_percent_of_the_mean_size": 54.5, "mean_absolute_difference_in_changes_between_members_as_percent_of_their_mean_size": 94.1}}}, {"quantity": "the largest rise on the whole way from the reactants to the products, any desorption included, in eV", "methods_and_checks": ["Plane-wave PAW DFT on slabs in the DFT code, with no zero-point terms. A learned potential proposed the structures, r²SCAN+rVV10 converged them, and any other method is a single point on those. Where 17 saddles from the same search were set against experiments, mostly for small molecules on silicon and metals, r²SCAN+rVV10's energy from the gas was off by 0.38 eV on average (70% of their mean size), and too low in 16. Against seven measured activation energies of eliminations from silanes, halodisilanes and germanes in the gas, r²SCAN+rVV10 with zero-point terms was off by 0.18 eV on average (8%), and missed our mark on the changes between like reactions (0.28 eV off, or about 100% of their mean size). On those molecules ωB97M-V (7%) and CCSD(T) (5%) met our marks. The highest step of one atom's removal didn't predict the measured activation energies of eight whole etches of Si and SiO₂, and missed our mark. Three of those, all by halogens or their atoms, had a stage for which no path to a stable product was found, and the other five were off by 0.8 eV on average (about 80%). RPBE has no dispersion term, so can put a state that dispersion binds, as it does a large adsorbed molecule, far too high. The methods' agreement is therefore also counted without it. A value “on a cluster” is a hybrid's on the slab, corrected to the named method on a cluster that is cut from it, and so isn't independent of that hybrid's."], "members": [{"member": "0, (*O)₃SiF, bond to *O (a back bond)", "note": "Its own record lists a doubt. It counts from a form of the surface 0.24 eV below the prepared one.", "r²SCAN+rVV10": 0.83, "CCSD(T) on a cluster": 1.03, "HSE06-D3(BJ)": 0.91, "rev-vdW-DF2": 0.8, "RPBE": 0.96, "ωB97M-V": 0.93}, {"member": "1, (*O)₂SiF₂, bond to *O (a back bond)", "note": "Its own record lists a doubt. It includes the relay's own desorption.", "r²SCAN+rVV10": 0.76, "CCSD(T) on a cluster": 0.73, "HSE06-D3(BJ)": 0.79, "rev-vdW-DF2": 0.76, "RPBE": 0.93, "ωB97M-V": 0.72}, {"member": "2, (*O)SiF₃, bond to *O (a back bond)", "note": "Its own record lists a doubt. It includes the relay's own desorption.", "r²SCAN+rVV10": 1.03, "CCSD(T) on a cluster": 0.91, "HSE06-D3(BJ)": 0.93, "rev-vdW-DF2": 0.82, "RPBE": 1.0, "ωB97M-V": 0.95}], "agreement": {"margin": 0.03, "all methods but CCSD(T) on a cluster and RPBE": {"on_each_member's_sign": {"agree": 3, "disagree": 0}, "on_each_pair's_order": {"agree": 2, "disagree": 0, "too_close_to_tell": 1}}, "all methods": {"on_each_member's_sign": {"agree": 3, "disagree": 0}, "on_each_pair's_order": {"agree": 1, "disagree": 1, "too_close_to_tell": 1}}, "HSE06-D3(BJ) against r²SCAN+rVV10": {"on_each_member's_sign": {"agree": 3, "disagree": 0}, "on_each_pair's_order": {"agree": 2, "disagree": 0, "too_close_to_tell": 1}, "mean_difference": 0.00333, "mean_absolute_difference_as_percent_of_the_mean_size": 8.0, "mean_absolute_difference_in_changes_between_members_as_percent_of_their_mean_size": 66.7}, "rev-vdW-DF2 against r²SCAN+rVV10": {"on_each_member's_sign": {"agree": 3, "disagree": 0}, "on_each_pair's_order": {"agree": 2, "disagree": 0, "too_close_to_tell": 1}, "mean_difference": -0.08, "mean_absolute_difference_as_percent_of_the_mean_size": 9.2, "mean_absolute_difference_in_changes_between_members_as_percent_of_their_mean_size": 77.8}, "ωB97M-V against r²SCAN+rVV10": {"on_each_member's_sign": {"agree": 3, "disagree": 0}, "on_each_pair's_order": {"agree": 2, "disagree": 0, "too_close_to_tell": 1}, "mean_difference": -0.00667, "mean_absolute_difference_as_percent_of_the_mean_size": 8.4, "mean_absolute_difference_in_changes_between_members_as_percent_of_their_mean_size": 66.7}, "CCSD(T) on a cluster against r²SCAN+rVV10": {"on_each_member's_sign": {"agree": 3, "disagree": 0}, "on_each_pair's_order": {"agree": 2, "disagree": 1}, "mean_difference": 0.0167, "mean_absolute_difference_as_percent_of_the_mean_size": 13.4, "mean_absolute_difference_in_changes_between_members_as_percent_of_their_mean_size": 118.5}, "RPBE against r²SCAN+rVV10": {"on_each_member's_sign": {"agree": 3, "disagree": 0}, "on_each_pair's_order": {"agree": 2, "disagree": 0, "too_close_to_tell": 1}, "mean_difference": 0.09, "mean_absolute_difference_as_percent_of_the_mean_size": 12.6, "mean_absolute_difference_in_changes_between_members_as_percent_of_their_mean_size": 74.1}}}, {"quantity": "the saddle's energy from the gas, in eV", "methods_and_checks": ["Plane-wave PAW DFT on slabs in the DFT code, with no zero-point terms. A learned potential proposed the structures, r²SCAN+rVV10 converged them, and any other method is a single point on those. Where 17 saddles from the same search were set against experiments, mostly for small molecules on silicon and metals, r²SCAN+rVV10's energy from the gas was off by 0.38 eV on average (70% of their mean size), and too low in 16. Against seven measured activation energies of eliminations from silanes, halodisilanes and germanes in the gas, r²SCAN+rVV10 with zero-point terms was off by 0.18 eV on average (8%), and missed our mark on the changes between like reactions (0.28 eV off, or about 100% of their mean size). On those molecules ωB97M-V (7%) and CCSD(T) (5%) met our marks. The highest step of one atom's removal didn't predict the measured activation energies of eight whole etches of Si and SiO₂, and missed our mark. Three of those, all by halogens or their atoms, had a stage for which no path to a stable product was found, and the other five were off by 0.8 eV on average (about 80%). RPBE has no dispersion term, so can put a state that dispersion binds, as it does a large adsorbed molecule, far too high. The methods' agreement is therefore also counted without it. A value “on a cluster” is a hybrid's on the slab, corrected to the named method on a cluster that is cut from it, and so isn't independent of that hybrid's."], "members": [{"member": "0, (*O)₃SiF, bond to *O (a back bond)", "note": "Its own record lists a doubt. It counts from a form of the surface 0.24 eV below the prepared one.", "r²SCAN+rVV10": -0.44, "CCSD(T) on a cluster": -0.13, "HSE06-D3(BJ)": -0.21, "rev-vdW-DF2": -0.33, "RPBE": 0.53, "ωB97M-V": -0.26}, {"member": "1, (*O)₂SiF₂, bond to *O (a back bond)", "note": "Its own record lists a doubt.", "r²SCAN+rVV10": -0.93, "CCSD(T) on a cluster": -0.55, "HSE06-D3(BJ)": -0.72, "rev-vdW-DF2": -0.79, "RPBE": 0.15, "ωB97M-V": -0.68}, {"member": "2, (*O)SiF₃, bond to *O (a back bond)", "note": "Its own record lists a doubt.", "r²SCAN+rVV10": -0.68, "CCSD(T) on a cluster": -0.31, "HSE06-D3(BJ)": -0.39, "rev-vdW-DF2": -0.47, "RPBE": 0.56, "ωB97M-V": -0.48}], "agreement": {"margin": 0.03, "all methods but CCSD(T) on a cluster and RPBE": {"on_each_member's_sign": {"agree": 3, "disagree": 0}, "on_each_pair's_order": {"agree": 3, "disagree": 0}}, "all methods": {"on_each_member's_sign": {"agree": 0, "disagree": 3}, "on_each_pair's_order": {"agree": 2, "disagree": 0, "too_close_to_tell": 1}}, "HSE06-D3(BJ) against r²SCAN+rVV10": {"on_each_member's_sign": {"agree": 3, "disagree": 0}, "on_each_pair's_order": {"agree": 3, "disagree": 0}, "mean_difference": 0.243, "mean_absolute_difference_as_percent_of_the_mean_size": 35.6, "mean_absolute_difference_in_changes_between_members_as_percent_of_their_mean_size": 16.3}, "rev-vdW-DF2 against r²SCAN+rVV10": {"on_each_member's_sign": {"agree": 3, "disagree": 0}, "on_each_pair's_order": {"agree": 3, "disagree": 0}, "mean_difference": 0.153, "mean_absolute_difference_as_percent_of_the_mean_size": 22.4, "mean_absolute_difference_in_changes_between_members_as_percent_of_their_mean_size": 20.4}, "ωB97M-V against r²SCAN+rVV10": {"on_each_member's_sign": {"agree": 3, "disagree": 0}, "on_each_pair's_order": {"agree": 3, "disagree": 0}, "mean_difference": 0.21, "mean_absolute_difference_as_percent_of_the_mean_size": 30.7, "mean_absolute_difference_in_changes_between_members_as_percent_of_their_mean_size": 14.3}, "CCSD(T) on a cluster against r²SCAN+rVV10": {"on_each_member's_sign": {"agree": 3, "disagree": 0}, "on_each_pair's_order": {"agree": 3, "disagree": 0}, "mean_difference": 0.353, "mean_absolute_difference_as_percent_of_the_mean_size": 51.7, "mean_absolute_difference_in_changes_between_members_as_percent_of_their_mean_size": 14.3}, "RPBE against r²SCAN+rVV10": {"on_each_member's_sign": {"agree": 0, "disagree": 3}, "on_each_pair's_order": {"agree": 2, "disagree": 0, "too_close_to_tell": 1}, "mean_difference": 1.1, "mean_absolute_difference_as_percent_of_the_mean_size": 160.5, "mean_absolute_difference_in_changes_between_members_as_percent_of_their_mean_size": 55.1}}}, {"quantity": "the adsorption energy, in eV", "methods_and_checks": ["Plane-wave PAW DFT on slabs in the DFT code, with no zero-point terms. A learned potential proposed the structures, r²SCAN+rVV10 converged them, and any other method is a single point on those. Where 17 saddles from the same search were set against experiments, mostly for small molecules on silicon and metals, r²SCAN+rVV10's energy from the gas was off by 0.38 eV on average (70% of their mean size), and too low in 16. Against seven measured activation energies of eliminations from silanes, halodisilanes and germanes in the gas, r²SCAN+rVV10 with zero-point terms was off by 0.18 eV on average (8%), and missed our mark on the changes between like reactions (0.28 eV off, or about 100% of their mean size). On those molecules ωB97M-V (7%) and CCSD(T) (5%) met our marks. The highest step of one atom's removal didn't predict the measured activation energies of eight whole etches of Si and SiO₂, and missed our mark. Three of those, all by halogens or their atoms, had a stage for which no path to a stable product was found, and the other five were off by 0.8 eV on average (about 80%). RPBE has no dispersion term, so can put a state that dispersion binds, as it does a large adsorbed molecule, far too high. The methods' agreement is therefore also counted without it. A value “on a cluster” is a hybrid's on the slab, corrected to the named method on a cluster that is cut from it, and so isn't independent of that hybrid's."], "members": [{"member": "0, (*O)₃SiF, bond to *O (a back bond)", "note": "Its own record lists a doubt. It counts from a form of the surface 0.24 eV below the prepared one.", "r²SCAN+rVV10": -1.28, "CCSD(T) on a cluster": -1.16, "HSE06-D3(BJ)": -1.13, "rev-vdW-DF2": -1.13, "RPBE": -0.43, "ωB97M-V": -1.19}, {"member": "1, (*O)₂SiF₂, bond to *O (a back bond)", "note": "Its own record lists a doubt.", "r²SCAN+rVV10": -1.42, "CCSD(T) on a cluster": -1.28, "HSE06-D3(BJ)": -1.34, "rev-vdW-DF2": -1.36, "RPBE": -0.78, "ωB97M-V": -1.31}, {"member": "2, (*O)SiF₃, bond to *O (a back bond)", "note": "Its own record lists a doubt.", "r²SCAN+rVV10": -1.24, "CCSD(T) on a cluster": -1.07, "HSE06-D3(BJ)": -1.09, "rev-vdW-DF2": -1.08, "RPBE": -0.44, "ωB97M-V": -1.11}], "agreement": {"margin": 0.03, "all methods but CCSD(T) on a cluster and RPBE": {"on_each_member's_sign": {"agree": 3, "disagree": 0}, "on_each_pair's_order": {"agree": 3, "disagree": 0}}, "all methods": {"on_each_member's_sign": {"agree": 3, "disagree": 0}, "on_each_pair's_order": {"agree": 2, "disagree": 0, "too_close_to_tell": 1}}, "HSE06-D3(BJ) against r²SCAN+rVV10": {"on_each_member's_sign": {"agree": 3, "disagree": 0}, "on_each_pair's_order": {"agree": 3, "disagree": 0}, "mean_difference": 0.127, "mean_absolute_difference_as_percent_of_the_mean_size": 9.6, "mean_absolute_difference_in_changes_between_members_as_percent_of_their_mean_size": 38.9}, "rev-vdW-DF2 against r²SCAN+rVV10": {"on_each_member's_sign": {"agree": 3, "disagree": 0}, "on_each_pair's_order": {"agree": 3, "disagree": 0}, "mean_difference": 0.123, "mean_absolute_difference_as_percent_of_the_mean_size": 9.4, "mean_absolute_difference_in_changes_between_members_as_percent_of_their_mean_size": 55.6}, "ωB97M-V against r²SCAN+rVV10": {"on_each_member's_sign": {"agree": 3, "disagree": 0}, "on_each_pair's_order": {"agree": 3, "disagree": 0}, "mean_difference": 0.11, "mean_absolute_difference_as_percent_of_the_mean_size": 8.4, "mean_absolute_difference_in_changes_between_members_as_percent_of_their_mean_size": 22.2}, "CCSD(T) on a cluster against r²SCAN+rVV10": {"on_each_member's_sign": {"agree": 3, "disagree": 0}, "on_each_pair's_order": {"agree": 3, "disagree": 0}, "mean_difference": 0.143, "mean_absolute_difference_as_percent_of_the_mean_size": 10.9, "mean_absolute_difference_in_changes_between_members_as_percent_of_their_mean_size": 27.8}, "RPBE against r²SCAN+rVV10": {"on_each_member's_sign": {"agree": 3, "disagree": 0}, "on_each_pair's_order": {"agree": 2, "disagree": 0, "too_close_to_tell": 1}, "mean_difference": 0.763, "mean_absolute_difference_as_percent_of_the_mean_size": 58.1, "mean_absolute_difference_in_changes_between_members_as_percent_of_their_mean_size": 116.7}}}, {"quantity": "the reaction energy, in eV", "methods_and_checks": ["Plane-wave PAW DFT on slabs in the DFT code, with no zero-point terms. A learned potential proposed the structures, r²SCAN+rVV10 converged them, and any other method is a single point on those. Where 17 saddles from the same search were set against experiments, mostly for small molecules on silicon and metals, r²SCAN+rVV10's energy from the gas was off by 0.38 eV on average (70% of their mean size), and too low in 16. Against seven measured activation energies of eliminations from silanes, halodisilanes and germanes in the gas, r²SCAN+rVV10 with zero-point terms was off by 0.18 eV on average (8%), and missed our mark on the changes between like reactions (0.28 eV off, or about 100% of their mean size). On those molecules ωB97M-V (7%) and CCSD(T) (5%) met our marks. The highest step of one atom's removal didn't predict the measured activation energies of eight whole etches of Si and SiO₂, and missed our mark. Three of those, all by halogens or their atoms, had a stage for which no path to a stable product was found, and the other five were off by 0.8 eV on average (about 80%). RPBE has no dispersion term, so can put a state that dispersion binds, as it does a large adsorbed molecule, far too high. The methods' agreement is therefore also counted without it. A value “on a cluster” is a hybrid's on the slab, corrected to the named method on a cluster that is cut from it, and so isn't independent of that hybrid's."], "members": [{"member": "0, (*O)₃SiF, bond to *O (a back bond)", "note": "Its own record lists a doubt. It counts from a form of the surface 0.24 eV below the prepared one.", "r²SCAN+rVV10": -1.38, "CCSD(T) on a cluster": -1.32, "HSE06-D3(BJ)": -1.3, "rev-vdW-DF2": -1.3, "RPBE": -1.24, "ωB97M-V": -1.32}, {"member": "1, (*O)₂SiF₂, bond to *O (a back bond)", "note": "Its own record lists a doubt.", "r²SCAN+rVV10": -0.66, "CCSD(T) on a cluster": -0.57, "HSE06-D3(BJ)": -0.55, "rev-vdW-DF2": -0.59, "RPBE": -0.44, "ωB97M-V": -0.6}, {"member": "2, (*O)SiF₃, bond to *O (a back bond)", "note": "Its own record lists a doubt.", "r²SCAN+rVV10": -0.21, "CCSD(T) on a cluster": -0.16, "HSE06-D3(BJ)": -0.16, "rev-vdW-DF2": -0.26, "RPBE": -0.48, "ωB97M-V": -0.17}], "agreement": {"margin": 0.03, "all methods but CCSD(T) on a cluster and RPBE": {"on_each_member's_sign": {"agree": 3, "disagree": 0}, "on_each_pair's_order": {"agree": 3, "disagree": 0}}, "all methods": {"on_each_member's_sign": {"agree": 3, "disagree": 0}, "on_each_pair's_order": {"agree": 2, "disagree": 1}}, "HSE06-D3(BJ) against r²SCAN+rVV10": {"on_each_member's_sign": {"agree": 3, "disagree": 0}, "on_each_pair's_order": {"agree": 3, "disagree": 0}, "mean_difference": 0.08, "mean_absolute_difference_as_percent_of_the_mean_size": 10.7, "mean_absolute_difference_in_changes_between_members_as_percent_of_their_mean_size": 5.1}, "rev-vdW-DF2 against r²SCAN+rVV10": {"on_each_member's_sign": {"agree": 3, "disagree": 0}, "on_each_pair's_order": {"agree": 3, "disagree": 0}, "mean_difference": 0.0333, "mean_absolute_difference_as_percent_of_the_mean_size": 8.9, "mean_absolute_difference_in_changes_between_members_as_percent_of_their_mean_size": 11.1}, "ωB97M-V against r²SCAN+rVV10": {"on_each_member's_sign": {"agree": 3, "disagree": 0}, "on_each_pair's_order": {"agree": 3, "disagree": 0}, "mean_difference": 0.0533, "mean_absolute_difference_as_percent_of_the_mean_size": 7.1, "mean_absolute_difference_in_changes_between_members_as_percent_of_their_mean_size": 1.7}, "CCSD(T) on a cluster against r²SCAN+rVV10": {"on_each_member's_sign": {"agree": 3, "disagree": 0}, "on_each_pair's_order": {"agree": 3, "disagree": 0}, "mean_difference": 0.0667, "mean_absolute_difference_as_percent_of_the_mean_size": 8.9, "mean_absolute_difference_in_changes_between_members_as_percent_of_their_mean_size": 3.4}, "RPBE against r²SCAN+rVV10": {"on_each_member's_sign": {"agree": 3, "disagree": 0}, "on_each_pair's_order": {"agree": 2, "disagree": 1}, "mean_difference": 0.03, "mean_absolute_difference_as_percent_of_the_mean_size": 28.0, "mean_absolute_difference_in_changes_between_members_as_percent_of_their_mean_size": 41.9}}}]}